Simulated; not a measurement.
{"formula": "Rb2CaBe2S4", "space_group": "C2/m", "property": "orbital make-up of the electronic states", "method": {"name": "r²SCAN, with Löwdin's projections of the states", "program": "our DFT code", "known_error": "In our tests on 61 crystals, our DFT code and VASP agreed within 0.05 eV on a centre and 1 point on a share nine times in ten, but another choice of orbitals often changes a share by 10 to 60% of itself, and typically moves a centre by 0.1 eV, or by 0.3 for an early metal's d and 0.7 for a metal's p."}, "notes": ["Our DFT code projects the states on free atoms' orbitals, made orthogonal by Löwdin's method, and our own script averages over energy, so counts and shares are approximate.", "A shell's centre is the mean energy of the middle 80% of its filled states, over all its element's atoms, and its marks are the means around their 10% and 90% points. Its count includes its share of the bonds, so a formally empty shell has one too.", "Energies are from the valence-band top, and states are counted down to −17 eV. A shell may have gaps between its marks, so its centre is a mean and needn't be a level. Weight in a distant band can pull a mark far out, and the centre too.", "The shares of the highest filled and the lowest empty state are means over any states that are degenerate with them. Those within 0.3 eV can differ, since a flatter band nearby can outweigh that state.", "The empty d shell of Ca is projected on for the shares, and not for the counts.", "The d shell of Ca is wide enough to take in part of the neighbours' states, so its weight in the filled states can be too high.", "These states are calculated without spin–orbit coupling, which would split Rb 4p.", "The remaining notes are on the crystal's structure and ground state.", "The gap in r²SCAN is typically 20 to 30% too narrow, by our tests."], "caution": "Some of these results are doubtful; see the notes after them.", "values": {"filled_shells": {"Rb 4p": {"electrons_per_atom": 6.0, "centre_eV": -10.76, "lower_mark_eV": -11.4, "upper_mark_eV": -10.5}, "S 3p": {"electrons_per_atom": 5.0, "centre_eV": -1.97, "lower_mark_eV": -4.1, "upper_mark_eV": -0.6}}, "shares_within_0.3_eV_of_the_valence_band_top_percent": {"S 3p": 96, "Ca 3d": 1, "the rest": 3}, "shares_within_0.3_eV_of_the_conduction_band_bottom_percent": {"Ca 3d": 13, "S 3p": 3, "the rest": 84}, "shares_of_the_highest_filled_state_percent": {"S 3p": 98, "the rest": 2}, "shares_of_the_lowest_empty_state_percent": {"Ca 3d": 23, "S 3p": 4, "the rest": 74}}, "structure": {"cell": {"a": 14.793, "b": 3.814, "c": 7.778, "beta": 110.47}, "sites": [["Rb", "4i", 0.129, 0, 0.5375], ["Ca", "2a", 0, 0, 0], ["Be", "4i", 0.3246, 0, 0.0341], ["S", "4i", 0.2079, 0, 0.1382], ["S", "4i", 0.4625, 0, 0.2215]], "relaxed_in": "r²SCAN", "starting_structure": "a calculated one from the Alexandria database"}, "ground_state": {"method": "r²SCAN", "program": "our DFT code", "energy_above_hull_meV_per_atom": 43, "magnetic_order": "none"}, "notes_on_the_results": {"notes": ["The highest energy at which Rb 4p holds most of the states is −10.34 eV, and the next band begins 5.50 eV above that.", "The rest of the states lies in shells that aren't named, such as most elements' outer s, or in no orbital, as between the atoms. At the conduction-band bottom it is so large that the named shells are a poor description. Most metals' empty p shells aren't projected on, so their neighbours' counts and shares take in part of that weight."]}, "run_times": {"this_property": ["Our DFT code, r²SCAN single point with density of states, 2 runs (9 atoms, 196 k-points, 1,800-point k-mesh for the density of states): 38 to 43 s each on 16 vCPUs (Intel Xeon).", "Of these, the runs added for the analysis of the shells (methods run: r²SCAN) used 11 vCPU-minutes.", "Of these, the runs added for the analysis of the band edges (methods run: r²SCAN) used 10 vCPU-minutes.", "A calculation may also rest on runs that weren't added for it."]}}